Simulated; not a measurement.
{"formula": "CaYZn4", "space_group": "Immm", "property": "relaxed structure and formation energy", "method": {"name": "r²SCAN", "program": "dft", "known_error": "On alloys and other crystals with few anions or none in our tests, it missed measured formation enthalpies by 0.05 eV per atom and volumes by 1.5% on average. Its competing phases and elements may have used any of our builds. Put on one zero, their energies agreed within 0.13 meV per atom in nine of ten, but about one magnetic run in fifty ended in another state."}, "notes": ["A learned potential took the relaxation's first steps, and DFT finished it. No distortion of lower symmetry was looked for, except any that an order of spins or orbitals brings, so the crystal may be unstable against one.", "The hull is built from a list of measured and predicted phases of these elements, in the same method. Most of those were relaxed by a learned potential and then loosely by DFT, which in a few left the potential's cell as it was.", "In our tests the cohesive energies of 22 transition metals missed by 0.4 eV per atom on average, and a compound carries its elements' errors in proportion.", "The states at the Fermi level are averaged over about 0.1 eV.", "The formation energy is relative to fcc Ca, hcp Y (ferromagnetic in r²SCAN, unlike the real metal; the moments lower that metal by about 40 meV per Y atom) and hcp Zn.", "Our list of phases has no other structure of this formula, so none was compared."], "values": {"formation_energy_eV_per_atom": -0.368, "energy_above_hull_meV_per_atom": 18, "cohesive_energy_eV_per_atom": 2.38, "band_gap_eV": 0.0, "states_at_fermi_level_per_eV_per_atom": 0.48, "unenhanced_sommerfeld_coefficient_mJ_per_K2_per_mol_of_atoms": 1.14, "density_g_per_cm3": 5.26, "volume_Å3_per_atom": 20.54, "magnetic_order": "none", "dimensions_of_bonding": 3, "is_polar": false, "nearest_neighbours_Å": {"Zn–Zn": 2.56, "Ca–Zn": 3.08, "Y–Zn": 3.09}, "neighbours": {"Ca": "12 Zn (4 at 3.08 and 8 at 3.19 Å) and 2 Y at 3.63 Å", "Y": "12 Zn (8 at 3.09 and 4 at 3.18 Å) and 2 Ca at 3.63 Å", "Zn": "3 Zn at 2.56 Å, 3 Ca (1 at 3.08 and 2 at 3.19 Å) and 3 Y (2 at 3.09 and 1 at 3.18 Å)"}, "lowest_mixture_of_other_formulas": [{"formula": "CaZn2", "space_group": "Imma", "share_of_atoms": 0.5, "formation_energy_eV_per_atom": -0.318, "structure_is_from": "the Materials Project"}, {"formula": "YZn2", "space_group": "Imma", "share_of_atoms": 0.5, "formation_energy_eV_per_atom": -0.453, "structure_is_by_analogy": true}], "energy_above_that_mixture_meV_per_atom": 18}, "structure": {"cell": {"a": 4.431, "b": 7.263, "c": 7.659}, "sites": [["Ca", "2a", 0, 0, 0], ["Y", "2d", 0.5, 0, 0.5], ["Zn", "8l", 0, 0.2379, 0.3326]], "relaxed_in": "r²SCAN", "before_relaxation": {"source": "a calculated one from the Alexandria database", "space_group": "Immm", "cell": {"a": 4.467, "b": 7.307, "c": 7.749}, "sites": [["Ca", "2a", 0, 0, 0], ["Y", "2d", 0.5, 0, 0.5], ["Zn", "8l", 0, 0.2388, 0.3329]]}}, "notes_on_the_results": {"notes": ["The relaxed crystal is itself among the listed phases, one from Alexandria.", "No lower state came from starting with parallel spins."]}, "run_times": {"relaxation_and_ground_state": ["The learned potential PET-MAD, first guess at the structure, which DFT may not use (6 atoms): 11 s on 4 vCPUs (Intel Xeon).", "r²SCAN single point, 5 runs (6 atoms): from 6 s (288 k-points, light settings) to 11 s (288 k-points, spin-polarised, light settings) on 4 vCPUs (AMD EPYC), summing to 46 s.", "r²SCAN relaxation (6 atoms, 320 k-points, 4 steps): 8 s on 4 vCPUs (AMD EPYC).", "r²SCAN relaxation (6 atoms, 768 k-points, 4 steps): 10 s on 16 vCPUs (AMD EPYC).", "r²SCAN single point with band energies (6 atoms, 360 k-points, bands at 317 k-points): 12 s on 16 vCPUs (AMD EPYC).", "Together these used 10 vCPU-minutes."]}}